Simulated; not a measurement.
{"formula": "RbFeMo2O8", "space_group": "P-3m1", "property": "magnetic ordering temperature, exchange couplings and magnons", "method": {"name": "r²SCAN+U (U = 2.5 eV on Fe and 2.7 eV on Mo) fit to collinear orders' energies, with a classical Monte Carlo", "program": "The DFT code and UppASD 6.0.2", "known_error": "On oxides and fluorides with a U it was mostly too low, and came within a quarter of the measured ordering temperature for 7 of 9 in our first test but only 1 of 11 in a second, where it gave 0.1 to 2 times the measured one, and it was far too high for a ferromagnetic iodide."}, "notes": ["These values belong to the calculated collinear order, which may well not be the real one, and another order would have others.", "The couplings are from the energies of collinear orders, with the relaxed crystal held. 6 runs were made, in cells of up to 24 atoms. The k-meshes have 24 to 36 points.", "They are fitted to E = −Σ J e·e over pairs of unit vectors, so a positive J favours parallel spins. There are 3 couplings, out to 9.4 Å, which take in those of longer bonds. They have as many terms as there are energies, so nothing tests the fit.", "The model leaves out anisotropy, which can hold a collinear order against a small gain.", "The Curie–Weiss temperature is much rougher than an ordering temperature, and can have the wrong sign where couplings compete.", "A coupling's neighbours are the number of such pairs that an atom of its first site has, on average.", "With the same couplings, quantum spins S would have mean-field and Curie–Weiss temperatures (S + 1)/S times as large as these classical ones.", "With a U the couplings and magnons may still be too strong. Classical spins order too low, which can hide that in the temperature.", "The remaining notes are on the crystal's structure and ground state.", "In our tests on oxides, the gap in r²SCAN with a U missed measured ones by 0.5 eV on average, and was about as often too wide as too narrow.", "r²SCAN+U can choose the wrong magnetic order, or give one to a crystal that really has none."], "caution": "Some of these results are doubtful; see the notes after them.", "structure": {"cell": {"a": 5.708, "c": 7.472}, "sites": [["Rb", "1a", 0, 0, 0], ["Fe", "1b", 0, 0, 0.5], ["Mo", "2d", "1/3", "2/3", 0.2673], ["O", "2d", "1/3", "2/3", 0.0368], ["O", "6i", 0.1623, 0.8377, 0.3413]], "relaxed_in": "r²SCAN+U (U = 2.5 eV on Fe and 2.7 eV on Mo)", "starting_structure": "a calculated one from the Materials Project"}, "values": {"neel_temperature_K": null, "mean_field_temperature_K": null, "curie_weiss_temperature_K": -2.7, "model_keeps_the_order": false, "magnon_bandwidth_meV": null, "mean_spins_with_what_they_induce_μB": {"Fe": 5.0}, "chief_couplings": [{"pair": "Fe–Fe", "distance_Å": 5.71, "neighbours": 6, "spins": "67% opposed", "J_meV": -0.11}, {"pair": "Fe–Fe", "distance_Å": 7.47, "neighbours": 2, "spins": "opposed", "J_meV": 0.0}, {"pair": "Fe–Fe", "distance_Å": 9.4, "neighbours": 12, "spins": "33% opposed", "J_meV": 0.0}]}, "ground_state": {"method": "r²SCAN+U", "program": "dft", "energy_above_hull_meV_per_atom": 0, "magnetic_order": "antiferromagnetic", "kind_of_order_is_decided_in_this_method": false}, "notes_on_the_results": {"notes": ["All of one atom's couplings add up to: Fe +0.21 meV. In such a sum each counts as positive where it favours this order. In the model, parallel spins lie 0.46 meV per spin above this order, with the structure held.", "Cooled in UppASD, the model ends in a spiral or canted state, 0.07 meV per spin below this order. That gain is 38.8% of the cooled state's energy. In that state the Fe–Fe pairs at 5.71 Å that are parallel in this order have a mean cosine of −0.50, and the Fe–Fe pairs at 5.71 Å that are opposed in this order have a mean cosine of −0.50.", "In a classical Monte Carlo (UppASD) the cooled state orders at 0.57 K, against 1.4 K in mean field. Since that state isn't the collinear order that was calculated, neither of its temperatures is given as a value.", "The remaining notes are on the crystal's structure and ground state.", "The magnetic order is undecided, since the lowest states are too close to rank with confidence.", "The gap depends on the order: in r²SCAN+U and on the same k-points, another state, with a net moment of 5.0 μB per formula unit, has a gap that is 0.22 eV narrower."]}, "run_times": {"this_property": ["r²SCAN+U single point, 6 runs (24 atoms, spin-polarised): from 26 s to 40 s (both of those: 24 k-points) on 4 vCPUs (AMD EPYC), summing to 3.1 min.", "UppASD, classical Heisenberg Monte Carlo temperature scan with the model's ground state (2 spins and 20 couplings per cell, supercells of some thousands of spins): 41 s on 16 vCPUs (AMD EPYC).", "Together these used 24 vCPU-minutes."]}}